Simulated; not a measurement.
{"step": "Mo(CO)2* → Mo(CO)* + CO*", "face": "hexagonal MoSi₂(10-11)", "about": "Part of a network of reactions for the thermal atomic layer deposition of MoSi2 on itself. The slab was cut from the crystal at rev-vdW-DF2's lattice (a = 4.612, c = 6.600 Å), and is 6.8 Å thick, with its lowest 45% of atoms held and Si outermost. In rev-vdW-DF2 it had the lowest surface energy, by only 0.7%, of 24 endings of 6 low-index faces that aren't polar, each in its smallest cell, at chemical potentials midway between those of the film's equilibria with its two neighbouring solids. In rev-vdW-DF2's tests of this slab with Cl, CO and an adatom, a finer k-mesh than the energies' moved an energy of adsorption by up to 0.02 eV (1.5%), a wider cell (where the site was the same) by 0.02 eV (1.3%), and more held layers by 0.03 eV (2.0%), where the percentages are of those energies' mean size. The solid MoSi2 of a cycle's reactions is the usual form, against which this one's static energy is +0.028 eV an atom in rev-vdW-DF2. The film is taken to be this form of the crystal, though it may grow in another, or be amorphous.", "method": "Plane-wave PAW DFT in our DFT code. rev-vdW-DF2 made the structures and vibrations, from starts that learned potentials proposed, and r²SCAN+rVV10, optB88-vdW and RPBE are single points on those structures. optB88-vdW is close kin to rev-vdW-DF2, so their agreement shows little, and RPBE has no dispersion, so it binds large fragments too weakly. A star marks what is adsorbed. Each fragment is alone in its cell on a clean face, where a film that grows is crowded and rough. Energies are electronic, with no zero-point energy unless they say so. The slab is Mo18Si42, with its lowest 27 atoms held, in a cell of 1.07 nm² by 25 Å, with a dipole correction. Its k-mesh is 2×2 shifted for structures and 3×3 for energies, which are extrapolated from a Gaussian smearing of 0.2 eV. Each energy had a search for lower electronic states. rev-vdW-DF2's also tested for a magnet, and the other methods have spin only where it found one. Wavenumbers are with the slab held still, so by the reduced mass the stretch of a bond to one of its atoms is too low, by up to about half where that atom is much the lighter. Reactants and products are each at their lowest found, and apart, from runs that aren't among those timed here. Atoms count as bonded within 1.22 times the sum of their covalent radii plus 0.1 Å, and hollows of different stacking aren't told apart.", "search": "The learned potential PET-MAD began 18 scans and 40 guesses with the bonds half made, and refined the lowest, which it also tried at 24 other places. Another learned potential climbed from 32 copies of the lowest tops. DFT tried 1 of the lowest paths, and a lower one may exist. Moves between sites and conformers are taken to be faster than the step. One calculator jumped between all these structures, which is the likely cause of any warning on its trajectory's energy.", "known_errors": ["Against 15 barriers of small molecules on Ru, Rh, Ir and NiAl, derived from measurements (three are those of functionals that match molecular beams, one of them RPBE), the mean absolute error was 0.41 eV (46% of the mean size) in rev-vdW-DF2, 0.50 (55%) in r²SCAN+rVV10, 0.35 (39%) in optB88-vdW and 0.16 (18%) in RPBE. On average rev-vdW-DF2 put the 7 from the gas 0.56 eV (77%) too low, the 5 splittings on the surface 0.29 eV (31%) too low and the 3 recombinations 0.28 eV (22%) too high. In rev-vdW-DF2, 29 differences between them of over 0.2 eV (0.87 on average) were 58% off, and 86% had the right sign. So rev-vdW-DF2 missed our pass mark (0.2 eV and 25%, with differences under 50% off and 85% right in sign). RPBE met it. Trends between faces are barely tested. No measured case had a halogen, a precursor or a large ligand, or was on Mo or a silicide.", "In all 26 whole reactions that were checked against tabulated enthalpies (of metal halides, carbonyls and RuO₄), all four methods put the way from the gaseous precursor to the film too far uphill, by a mean 1.6 to 1.9 eV a molecule (47% to 57% of the mean size). Their spread doesn't show this error, and how it's shared among the steps is unknown.", "A random 162 steps were searched again on PET-MAD alone, about three times as hard and from another seed. In rev-vdW-DF2 its top was over 0.1 eV lower (about 14% of a typical barrier) in 24, and that much higher in 11. Only 10 of the lower ones were converged saddles that lead to the products, and those were at most 0.5 eV lower.", "As a test of the program alone, VASP made r²SCAN+rVV10 single points on the same structures for 1099 steps of smaller fragments without spin. Its barriers differed from our DFT code's by a mean 0.004 eV (0.6% of their mean size), and by at most 0.03."], "outcome": "On the lowest proposed path DFT couldn't converge this step's saddle, so the barrier is only an estimate, which may be too high or too low. The top is no stationary point: DFT relaxed it with its reacting coordinates held where PET-MAD's path was highest, and with springs on any other bond within the adsorbate that was about to part. Its distances from the slab were held too, as a first relaxation slid away from that point or was otherwise unsound. ", "reaction_energy_eV": {"rev-vdW-DF2": 0.52, "r²SCAN+rVV10": 0.56, "optB88-vdW": 0.53, "RPBE": 0.31, "range": "0.25 eV, 52% of their mean size (0.04 eV without RPBE)", "signs": "agree"}, "in_rev-vdW-DF2": {"apart": {"Mo(CO)2*": "Mo to 3 Mo and 3 Si", "Mo(CO)*": "Mo to 1 Mo and 4 Si", "CO*": "C to 1 Mo"}, "at_the_top": {"bonds_to_the_slab_Å": {"Mo1–Si(s)": [2.42, 2.45, 2.49, 2.5], "Mo1–Mo(s)": [3.05], "C4–Mo(s)": [2.0]}, "own_bonds_Å": {"Mo1–C2": 2.04, "C2–O3": 1.16, "C4–O5": 1.17}, "bader_charge_e": -0.36, "bader_charges_e": {"Mo1": 0.44, "C2": 0.76, "O3": -1.08, "C4": 0.66, "O5": -1.15}, "work_function_eV": {"clean": 5.07, "with_it": 5.27}, "d_band_centre_of_the_bonded_atoms_when_clean_eV": -0.19, "largest_move_of_a_slab_atom_Å": 0.24, "wavenumbers_cm-1": "51i 31i 47 103 131 179 198 270 370 391 408 418 429 1847 1931", "structure_Å": "Mo1 0.00 0.00 0.96; C2 -0.06 -0.92 2.78; O3 -0.06 -1.44 3.81; C4 -1.01 3.47 0.79; O5 -0.78 3.04 1.86; Mo(s) 0.21 1.34 -1.77; Si(s) 1.17 -1.06 -0.92; Si(s) -1.95 0.09 -0.47; Si(s) 2.06 1.11 0.09; Si(s) -0.82 -2.17 0.06; Mo(s) -1.21 4.16 -1.08"}}, "notes_on_the_results": {"doubts": ["Mo(CO)2* moves an atom of the slab by 1.42 Å, so it doesn't simply lie on the face as that was cut."]}, "run_times": ["a search for a fragment's poses with the learned potential PET-MAD (65 atoms): 479 s on 16 vCPUs (AMD EPYC).", "a search for a step's saddles with the learned potential PET-MAD (65 atoms): 1,371 s on 16 vCPUs (AMD EPYC).", "rev-vdW-DF2 search for a saddle and its ends in our DFT code, with the learned potential PET-MAD choosing the steps, 3 runs (65 atoms): 558 to 2,297 s each on 16 vCPUs (AMD EPYC, Intel Xeon).", "rev-vdW-DF2 relaxation of a slab in our DFT code (60 atoms): 35 s on 16 vCPUs (Intel Xeon).", "rev-vdW-DF2 single point on a slab in our DFT code, with a search for lower electronic states, 3 runs (60 to 65 atoms): 21 to 159 s each on 16 vCPUs (AMD EPYC, Intel Xeon).", "r²SCAN+rVV10 single point on a slab in our DFT code, with a search for lower electronic states, 2 runs (60 to 65 atoms): 94 to 203 s each on 16 vCPUs (Intel Xeon).", "optB88-vdW single point on a slab in our DFT code, with a search for lower electronic states, 2 runs (60 to 65 atoms): 38 to 46 s each on 16 vCPUs (Intel Xeon).", "RPBE single point on a slab in our DFT code, with a search for lower electronic states, 2 runs (60 to 65 atoms): 33 to 41 s each on 16 vCPUs (Intel Xeon).", "searches for saddles and their ends with a learned potential, and not DFT (65 atoms): 55 s on one shared H100.", "rev-vdW-DF2 relaxation of a held top in our DFT code, with the learned potential PET-MAD choosing the steps (65 atoms): 74 s on 16 vCPUs (AMD EPYC).", "rev-vdW-DF2 force constants of an adsorbate by finite differences in our DFT code (65 atoms): 443 s on 16 vCPUs (Intel Xeon)."]}